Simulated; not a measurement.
{"formula": "AgCu2F8", "space_group": "P2_1/c", "property": "band gap and magnetic moments under pressure", "method": {"name": "r²SCAN, from cells of slightly less and more volume with the shape and atoms relaxed, at 0 K", "program": "dft", "known_error": "In our tests of r²SCAN on nine mostly stiff crystals without moments, the gap's dE/d ln V was on average 1.0 eV from the measured one and its dE/dP 7 meV per GPa, though a soft crystal's error per GPa can be many times that, and those tests say nothing of a magnet's slopes."}, "notes": ["The remaining notes are on the crystal's structure and ground state.", "r²SCAN can choose the wrong magnetic order, or give one to a crystal that really has none."], "caution": "Some of these results are doubtful; see the notes after them.", "values": {"gap_slope_with_pressure_meV_per_GPa": null, "gap_slope_with_log_volume_eV": 0.6, "least_direct_gap_slope_with_log_volume_eV": 0.63, "log_moment_slope_with_log_volume": 0.09, "hydrostatic_bulk_modulus_GPa": null}, "structure": {"cell": {"a": 5.097, "b": 10.473, "c": 6.442, "beta": 127.36}, "sites": [["Ag", "2a", 0, 0, 0], ["Cu", "4e", 0.2786, 0.1871, 0.5478], ["F", "4e", -0.0034, 0.7165, 0.724], ["F", "4e", 0.1028, 0.0443, 0.3603], ["F", "4e", 0.4513, 0.1755, 0.2387], ["F", "4e", 0.4565, 0.5909, 0.6706]], "relaxed_in": "r²SCAN", "starting_structure": "a guess, made by putting other elements into another crystal's structure, and relaxing or resizing it with learned potentials"}, "ground_state": {"method": "r²SCAN", "program": "dft", "energy_above_hull_meV_per_atom": 107, "band_gap_eV": 0.79, "magnetic_order": "antiferromagnetic"}, "notes_on_the_results": {"notes": ["With 2% less and more volume (steps of 0.02 in ln V), and the shape and atoms relaxed, in the same magnetic order, the pressure changes by +0.64 and −0.55 GPa, which is a bulk modulus of 29.8 GPa. Each 1% of volume changes a by 0.65%, b by 0.17% and c by 0.24%, and the angles too. Since layers, chains and molecules are too easily squeezed without dispersion forces, that modulus can't be trusted, and nor can a slope per GPa, so neither counts as a result.", "The r²SCAN gap changes by −13 meV when squeezed and by +11 meV when stretched, so dE/d ln V is 0.60 eV and dE/dP is −20.2 meV per GPa.", "The least direct gap changes by −14 meV when squeezed and by +11 meV when stretched, so its dE/d ln V is 0.63 eV and its dE/dP is −21.1 meV per GPa.", "The integral of the spin density's size, which is 0.11 μB per atom, changes by −0.17% when squeezed and by +0.18% when stretched, so d ln m/d ln V is 0.09.", "A slope of under 1 eV in the volume is within the method's error, so even its sign is unsure.", "The remaining notes are on the crystal's structure and ground state.", "Without a U, the gap in r²SCAN of a compound with moments on an open d shell can be several times too narrow."]}, "run_times": {"this_property": ["r²SCAN relaxation in a fixed cell, 9 runs (44 atoms, 72 k-points, spin-polarised): from 2.2 min (2 steps) to 5.5 min (6 steps) on 16 vCPUs (AMD EPYC), summing to 31 min.", "r²SCAN single point with band energies, 3 runs (44 atoms, 72 k-points, bands at 75 k-points, spin-polarised): 2.2 to 2.9 min each on 16 vCPUs (AMD EPYC), summing to 7.6 min.", "Together these used 10 vCPU-hours."]}}